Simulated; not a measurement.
{"formula": "Li5Zr3S8", "space_group": "R-3m", "property": "Bader charges", "method": {"name": "r²SCAN, with Bader's analysis of the density", "program": "our DFT code", "known_error": "In our tests on over 100 crystals, our DFT code's and VASP's mean charges of an element differed by 0.01 e in the median, and by about 0.3 e at most, in perchlorates, where our DFT code's match a calculation with all the electrons."}, "notes": ["A Bader charge is not an oxidation state: in a salt it's usually smaller, and in an alloy it also counts how the atoms share the space.", "Our own script averages the atoms' charges, and gives any maximum of the density on a bond between two like atoms of a non-metal or metalloid to those atoms.", "Electrons between the atoms, as in an electride, count as an atom's unless the density has a maximum there."], "values": {"mean_charges_e": {"Li": 0.9, "Zr": 2.13, "S": -1.36}, "mean_basin_volumes_Å3": {"Li": 3.6, "Zr": 12.6, "S": 28.6}}, "structure": {"cell": {"a": 7.348, "c": 18.253}, "sites": [["Li", "3a", 0, 0, 0], ["Li", "3b", 0, 0, 0.5], ["Li", "9d", 0.5, 0, 0.5], ["Zr", "9e", 0.5, 0, 0], ["S", "6c", 0, 0, 0.2504], ["S", "18h", 0.164, 0.836, 0.5861]], "relaxed_in": "r²SCAN", "starting_structure": "a calculated one from the Alexandria database"}, "ground_state": {"method": "r²SCAN", "program": "our DFT code", "energy_above_hull_meV_per_atom": 15, "magnetic_order": "none"}, "run_times": {"this_property": ["Our DFT code, r²SCAN single point with Bader charges (16 atoms, 7×7×7 k-mesh): 6 s on 16 vCPUs (Intel Xeon)."]}}